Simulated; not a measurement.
{"formula": "Ca2Pt3Ga4Si", "space_group": "P-4m2", "property": "orbital make-up of the electronic states", "method": {"name": "r²SCAN, with Löwdin's projections of the states", "program": "our DFT code", "known_error": "In our tests on 61 crystals, our DFT code and VASP agreed within 0.05 eV on a centre and 1 point on a share nine times in ten, but another choice of orbitals often changes a share by 10 to 60% of itself, and typically moves a centre by 0.1 eV, or by 0.3 for an early metal's d and 0.7 for a metal's p."}, "notes": ["Our DFT code projects the states on free atoms' orbitals, made orthogonal by Löwdin's method, and our own script averages over energy, so counts and shares are approximate.", "A shell's centre is the mean energy of the middle 80% of its filled states, over all its element's atoms, and its marks are the means around their 10% and 90% points. Its count includes its share of the bonds, so a formally empty shell has one too.", "Energies are from the Fermi level, and states are counted down to −12 eV, or −17 for Ga 4s, Ga 4p and Si 3p. A shell may have gaps between its marks, so its centre is a mean and needn't be a level. Weight in a distant band can pull a mark far out, and the centre too.", "Densities of states are of both spins, and are converged to about 5%, except beside narrow peaks and in dips. Those at the Fermi level are averaged over about 0.1 eV, so beside a steep edge they take in its tail.", "The rest of the states lies in shells that aren't named, such as most elements' outer s, or in no orbital, as between the atoms. Most metals' empty p shells aren't projected on, so their neighbours' counts and shares take in part of that weight.", "The empty d shell of Ca is projected on for the shares, and not for the counts.", "The d shell of Ca is wide enough to take in part of the neighbours' states, so its weight at the Fermi level can be too high.", "These states are calculated without spin–orbit coupling, which would split Pt 5d."], "structure": {"cell": {"a": 4.125, "c": 10.906}, "sites": [["Ca", "2g", 0, 0.5, 0.2479], ["Pt", "1a", 0, 0, 0], ["Pt", "2g", 0, 0.5, 0.6341], ["Ga", "1c", 0.5, 0.5, 0.5], ["Ga", "1d", 0, 0, 0.5], ["Ga", "2g", 0, 0.5, 0.8624], ["Si", "1b", 0.5, 0.5, 0]], "relaxed_in": "r²SCAN", "starting_structure": "a calculated one from the Alexandria database"}, "values": {"filled_shells": {"Pt 5d": {"electrons_per_atom": 9.1, "centre_eV": -3.68, "lower_mark_eV": -5.3, "upper_mark_eV": -2.1}, "Ga 4s": {"electrons_per_atom": 1.2, "centre_eV": -6.92, "lower_mark_eV": -10.0, "upper_mark_eV": -1.6}, "Ga 4p": {"electrons_per_atom": 2.3, "centre_eV": -3.69, "lower_mark_eV": -7.9, "upper_mark_eV": -0.5}, "Si 3p": {"electrons_per_atom": 2.9, "centre_eV": -3.98, "lower_mark_eV": -8.1, "upper_mark_eV": -0.9}}, "states_at_the_fermi_level_per_eV_per_atom": 0.38, "mean_states_per_eV_per_atom_in_ranges_from_the_fermi_level": {"−1.5 to 0 eV": 0.38, "−0.3 to 0 eV": 0.41, "0 to 0.3 eV": 0.4, "0 to 1.5 eV": 0.37}, "shares_at_the_fermi_level_percent": {"Ga 4p": 40, "Pt 5d": 20, "Ca 3d": 17, "Ga 4s": 6, "Si 3p": 6, "the rest": 11}, "states_at_the_fermi_level_per_eV_per_atom_of_its_element": {"Ca 3d": 0.32, "Pt 5d": 0.25, "Ga 4s": 0.059, "Ga 4p": 0.38, "Si 3p": 0.22}}, "ground_state": {"method": "r²SCAN", "program": "our DFT code", "energy_above_hull_meV_per_atom": 86, "magnetic_order": "none"}, "notes_on_the_results": {"notes": ["Within 1.5 eV of the Fermi level the density of states, per eV and atom and averaged over about 0.1 eV, is highest (0.49) at the lower end of that range. Within 1.5 eV of the Fermi level it is lowest (0.28) at +1.15 eV."]}, "run_times": {"this_property": ["Our DFT code, r²SCAN single point with density of states, 2 runs (10 atoms, 324 k-points, 1,536-point k-mesh for the density of states): 23 to 31 s each on 16 vCPUs (AMD EPYC).", "Of these, the runs added for the analysis of the shells (methods run: r²SCAN) used 8.3 vCPU-minutes.", "Of these, the runs added for the analysis of the Fermi level (methods run: r²SCAN) used 6.1 vCPU-minutes.", "A calculation may also rest on runs that weren't added for it."]}}